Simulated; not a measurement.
{"formula": "Sb5O7I", "space_group": "P-62c", "property": "spin–orbit splittings at the band edges", "method": {"name": "r²SCAN with spin–orbit coupling", "program": "dft", "known_error": "In our tests on 11 semiconductors with no atom heavier than tellurium, r²SCAN's split-off energies were typically 5% under the measured ones (in Carrier and Wei, arXiv:cond-mat/0403409), while its gaps are usually too narrow, and its spin splittings have had only one test against measurement (Sakano et al., arXiv:1205.3005)."}, "notes": ["The bands, and so the gap, were made self-consistent with spin–orbit coupling, with no atom moved.", "The remaining notes are on the crystal's structure and ground state.", "A real form can lie above another if it is made at high pressure or temperature. DFT can also misrank two forms, as r²SCAN puts rutile above anatase, and hcp Co above bcc.", "The gap in r²SCAN+rVV10 is typically 20 to 30% too narrow, by our tests.", "With spin–orbit coupling a gap in r²SCAN+rVV10 is usually too narrow, so it needn't be nearer the real one than the gap without."], "caution": "The crystal's structure or ground state is in some doubt; see the notes after the results.", "structure": {"cell": {"a": 6.774, "c": 12.61}, "sites": [["Sb", "4f", "1/3", "2/3", 0.5488], ["Sb", "6h", 0.0373, 0.3565, 0.25], ["O", "2c", "1/3", "2/3", 0.25], ["O", "12i", 0.058, 0.5532, 0.6392], ["I", "2a", 0, 0, 0]], "relaxed_in": "r²SCAN+rVV10", "starting_structure": "a calculated one from the Materials Project"}, "values": {"r²SCAN_gap_without_the_coupling_eV": 2.93, "r²SCAN_gap_with_the_coupling_eV": 2.77, "valence_top_at": "Γ", "conduction_bottom_at": "M", "valence_spin_splitting_meV": 0, "valence_spin_splitting_coefficient_α_eV_Å": "under 0.05", "conduction_spin_splitting_meV": 0, "conduction_spin_splitting_coefficient_α_eV_Å": 0.11}, "measured": ["Measured on Sb5O7I (2MC, P21/c): optical gap 3.3 eV (single crystal, 298 K, optical absorption edge)."], "ground_state": {"method": "r²SCAN+rVV10", "program": "dft", "energy_above_hull_meV_per_atom": 11, "magnetic_order": "none"}, "notes_on_the_results": {"notes": ["Without the coupling, neither edge is a threefold level that lies clear of the other bands, so no split-off energy is given.", "Spins at the valence edge: the band's two branches lie within 1 meV of each other. Near Γ they have no splitting that is linear in k, or one with a coefficient under 0.05 eV Å.", "Spins at the conduction edge: the band's two branches lie within 1 meV of each other. Near M they part by 2αk, with a linear coefficient α of 0.11 eV Å along [0 0 1] and next to nothing across it. The spins keep mostly to one axis, along [2 1 0]. Their component along it makes up 100% of their squared length, with each direction of k weighted by its splitting squared. The points that are equivalent to it, or nearly, have other axes, and over them all the share is 50%. Rashba's pattern makes up 45% of the spins' squared length, with the same weights.", "The remaining notes are on the crystal's structure and ground state.", "Another structure of this formula, a measured one (COD 2106366) in space group P2_1/c, lies 7 meV per atom below the crystal.", "The ground state's band edges weren't searched for again with spin–orbit coupling, so its gap with that may be too wide."]}, "run_times": {"this_property": ["r²SCAN single point, 2 runs (26 atoms): 21 s (32 k-points) and 38 s (108 k-points) on 4 vCPUs (Intel Xeon).", "r²SCAN single point with band energies (26 atoms, 32 k-points, bands at 21 k-points): 10 s on 16 vCPUs (AMD EPYC).", "r²SCAN single point with band energies (26 atoms, 32 k-points, bands at 8 k-points): 30 s on 4 vCPUs (Intel Xeon).", "r²SCAN+SOC single point with band energies (26 atoms, 32 k-points, with a search for the band edges over many further k-points): 2.6 min on 16 vCPUs (Intel Xeon).", "Together these used 50 vCPU-minutes."]}}